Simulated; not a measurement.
{"formula": "NaTiO2", "space_group": "C2/m", "property": "band gap", "method": {"name": "HSE06, without phonons or spin–orbit coupling", "program": "dft", "known_error": "In our tests on seven magnetic oxides of Ti or V, HSE06's gap was 0.9 to 2.2 eV wider than the measured one."}, "notes": ["Whether the gap is direct is judged in the zone of the magnetic cell, which is 4 times as large as the crystal's primitive cell and folds its bands.", "HSE06 can hold up moments and open a false gap in a compound that is really a metal, as many with one d electron or a mixed valence are.", "The remaining notes are on the crystal's structure and ground state.", "r²SCAN+U can choose the wrong magnetic order, or give one to a crystal that really has none.", "A U can give moments to a compound with one d electron that really has none, as it does the metal SrVO₃, and VO₂, whose ions really pair.", "With a U, an order of the d orbitals can distort a crystal far more than it really does."], "values": {"band_gap_eV": 2.26, "gap_type": "indirect", "least_direct_gap_eV": 2.38, "sizes_of_the_largest_moments_within_atomic_spheres_μB": {"Ti": 0.69}}, "structure": {"cell": {"a": 5.327, "b": 3.124, "c": 5.58, "beta": 107.94}, "sites": [["Na", "2a", 0, 0, 0], ["Ti", "2d", 0, 0.5, 0.5], ["O", "4i", 0.2399, 0, 0.7001]], "relaxed_in": "r²SCAN+U (U = 1.4 eV on Ti)", "starting_structure": "a calculated one from the Materials Project"}, "ground_state": {"method": "r²SCAN+U", "program": "dft", "energy_above_hull_meV_per_atom": 0, "band_gap_eV": 1.44, "magnetic_order": "antiferromagnetic"}, "notes_on_the_results": {"notes": ["The remaining notes are on the crystal's structure and ground state.", "The crystal's structure is within 0.1 Å of space group R-3m.", "The crystal's relaxation began in space group R-3m with 4 atoms in the primitive cell, and didn't keep that symmetry."]}, "run_times": {"this_property": ["HSE06 single point with band energies (16 atoms, 49 k-points, bands at 8 k-points, spin-polarised): 37 s on 16 vCPUs (AMD EPYC)."]}}